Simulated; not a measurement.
{"formula": "RbGdHgTe3", "space_group": "Cmcm", "property": "magnetic ordering temperature, exchange couplings and magnons", "method": {"name": "r²SCAN+rVV10 fit to collinear orders' energies, with a classical Monte Carlo", "program": "The DFT code and UppASD 6.0.2", "known_error": "Our tests had too few crystals with such spins to give its error."}, "notes": ["These values belong to the calculated collinear order, which may well not be the real one, and another order would have others.", "The couplings are from the energies of collinear orders, with the relaxed crystal held. 17 runs were made, in cells of up to 36 atoms. The k-meshes have 36 to 96 points.", "The model leaves out anisotropy, which can hold a collinear order against a small gain.", "The Curie–Weiss temperature is much rougher than an ordering temperature, and can have the wrong sign where couplings compete.", "A coupling's neighbours are the number of such pairs that an atom of its first site has, on average.", "With the same couplings, quantum spins S would have mean-field and Curie–Weiss temperatures (S + 1)/S times as large as these classical ones.", "The model leaves out the spins' dipolar energy, which matters where they order at a few kelvin.", "The values leave out spin–orbit coupling.", "The remaining notes are on the crystal's structure and ground state.", "The gap in r²SCAN+rVV10 is typically 20 to 30% too narrow, by our tests.", "With spin–orbit coupling a gap in r²SCAN+rVV10 is usually too narrow, so it needn't be nearer the real one than the gap without.", "r²SCAN+rVV10 can choose the wrong magnetic order, or give one to a crystal that really has none."], "caution": "Some of these results are doubtful; see the notes after them.", "values": {"neel_temperature_K": null, "mean_field_temperature_K": null, "curie_weiss_temperature_K": -4.9, "model_keeps_the_order": false, "magnon_bandwidth_meV": null, "mean_spins_with_what_they_induce_μB": {"Gd": 7.0}, "chief_couplings": [{"pair": "Gd–Gd", "distance_Å": 4.49, "neighbours": 2, "spins": "opposed", "J_meV": -0.26}, {"pair": "Gd–Gd", "distance_Å": 5.88, "neighbours": 2, "spins": "opposed", "J_meV": -0.22}, {"pair": "Gd–Gd", "distance_Å": 7.4, "neighbours": 4, "spins": "parallel", "J_meV": -0.01}, {"pair": "Gd–Gd", "distance_Å": 8.29, "neighbours": 4, "spins": "half opposed", "J_meV": -0.02}, {"pair": "Gd–Gd", "distance_Å": 8.99, "neighbours": 2, "spins": "parallel", "J_meV": -0.09}]}, "structure": {"cell": {"a": 4.493, "b": 15.967, "c": 11.765}, "sites": [["Rb", "4c", 0, 0.2464, 0.25], ["Gd", "4a", 0, 0, 0], ["Hg", "4c", 0, 0.5422, 0.25], ["Te", "4c", 0, 0.928, 0.25], ["Te", "8f", 0, 0.3676, 0.547]], "relaxed_in": "r²SCAN+rVV10", "starting_structure": "a calculated one from the Open Quantum Materials Database"}, "ground_state": {"method": "r²SCAN+rVV10", "program": "dft", "energy_above_hull_meV_per_atom": 0, "magnetic_order": "antiferromagnetic"}, "notes_on_the_results": {"notes": ["They are fitted to E = −Σ J e·e over pairs of unit vectors, so a positive J favours parallel spins. There are 5 couplings, out to 9.0 Å, which take in those of longer bonds. The fit misses the energies by 0.01 meV per spin, where those energies span 1.0 meV per spin.", "All of one atom's couplings add up to: Gd +0.72 meV. In such a sum each counts as positive where it favours this order. In the model, parallel spins lie 1.00 meV per spin above this order, with the structure held.", "Cooled in UppASD, the model ends in a spiral or canted state, 0.04 meV per spin below this order. That gain is 10.3% of the cooled state's energy. In that state the Gd–Gd pairs at 4.49 Å that are opposed in this order have a mean cosine of −0.59, and the Gd–Gd pairs at 8.99 Å that are parallel in this order have a mean cosine of −0.31.", "In a classical Monte Carlo (UppASD) the cooled state orders at 1.4 K, against 3.1 K in mean field. Since that state isn't the collinear order that was calculated, neither of its temperatures is given as a value.", "The remaining notes are on the crystal's structure and ground state.", "The ground state's band edges weren't searched for again with spin–orbit coupling, so its gap with that may be too wide."]}, "run_times": {"this_property": ["r²SCAN+rVV10 single point, 12 runs (spin-polarised): from 96 s (12 atoms, 96 k-points) to 21 min (24 atoms, 48 k-points) on 4 vCPUs (Intel Xeon), summing to 58 min.", "r²SCAN+rVV10 single point, 5 runs (36 atoms, 36 k-points, spin-polarised): 81 s to 3.7 min each on 16 vCPUs (Intel Xeon), summing to 12 min.", "UppASD, classical Heisenberg Monte Carlo temperature scan with the model's ground state (4 spins and 28 couplings per cell, supercells of some thousands of spins): 30 s on 16 vCPUs (AMD EPYC).", "Together these used 7.1 vCPU-hours."]}}